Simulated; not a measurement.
{"formula": "W7MoSe16", "space_group": "P-6m2", "property": "self-trapping of a carrier as a small polaron", "of": {"carrier": "electron"}, "method": {"name": "r²SCAN+rVV10 supercell at one k-point, searched from several distortions in PBEsol, with the carrier's self-interaction avoided by taking its energy from an orbital of the distorted, neutral cell and its forces from a run with a twentieth of it", "program": "VASP 6.6.1, with our DFT code for the permittivities", "known_error": "In 34 cases in oxides and halides, of which only three were free holes, it agreed with measurement on whether a carrier traps itself."}, "notes": ["A starting distortion around a single atom was calculated for W and Mo, and for no other element.", "Only a few of the crystal's bonds and sites were distorted, so a trap elsewhere isn't ruled out.", "The values leave out spin–orbit coupling."], "caution": "The crystal's structure or ground state is in some doubt; see the notes after the results.", "values": {"trapping_energy_eV": 0.0}, "structure": {"cell": {"a": 6.602, "c": 13.143}, "sites": [["W", "1a", 0, 0, 0], ["W", "3j", 0.5, 0.5, 0], ["W", "3k", 0.8327, 0.1673, 0.5], ["Mo", "1d", "1/3", "2/3", 0.5], ["Se", "2g", 0, 0, 0.3737], ["Se", "2h", "1/3", "2/3", 0.1267], ["Se", "6n", 0.5001, 0.4999, 0.3734], ["Se", "6n", 0.8333, 0.1667, 0.1267]], "relaxed_in": "r²SCAN+rVV10", "starting_structure": "an ordered model of a disordered alloy, made by putting other elements into a structure from the Materials Project or the Crystallography Open Database and relaxing it with the learned potential PET-OMat"}, "ground_state": {"method": "r²SCAN+rVV10", "program": "our DFT code", "energy_above_hull_meV_per_atom": 0, "magnetic_order": "none"}, "notes_on_the_results": {"notes": ["The supercell has 72 atoms, and its images lie 11.4 Å apart. In that cell, at one mean-value k-point, away from Γ, VASP relaxed five starting distortions with PBEsol, in which none bound the electron, and then the likeliest of them with r²SCAN+rVV10. In r²SCAN+rVV10, at that k-point, the undistorted cell's lowest empty orbital is 57% on W, 22% on Se and 22% on Mo, counting only what lies within spheres about the atoms, which would miss much of it if it is s-like.", "No self-trapped electron was found. From the likeliest starting structure it spread too far to count as localised in both functionals, even when the forces that it exerts on the atoms were artificially increased. So the trapping energy is given as 0. A large polaron, wider than the cell, isn't ruled out.", "The remaining notes are on the crystal's structure and ground state.", "At its size, the gap in r²SCAN+rVV10 is typically 20 to 40% too narrow, by our tests, and can be under half the real one."]}, "run_times": {"this_property": ["Our DFT code, r²SCAN single point, 2 runs (24 atoms): 18 s (32 k-points) and 41 s (108 k-points) on 4 vCPUs (AMD EPYC 9R45).", "Our DFT code, r²SCAN single point with band energies (24 atoms, 32 k-points, bands at 40 k-points): 27 s on 16 vCPUs (AMD EPYC).", "Our DFT code, r²SCAN single point with band energies, 2 runs (24 atoms, 32 k-points): 33 s (bands at 8 k-points) and 34 s (bands at 13 k-points) on 4 vCPUs (AMD EPYC).", "Our DFT code, r²SCAN DFPT Γ-point phonons, permittivity and Born charges with their ground state (24 atoms, 75 k-points, further k-points of its own for the field's response): 4.9 min on 16 vCPUs (AMD EPYC)."]}}